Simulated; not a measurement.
{"formula": "Ba2SrSi6O12N2", "space_group": "P-3", "property": "phonon spectrum", "method": {"name": "harmonic phonons by finite displacements in r²SCAN", "program": "The DFT code for the forces and phonopy 4.13 for the interpolation, with our own scripts for the force constants and sums", "known_error": "In our tests of r²SCAN on insulators without moments, the highest optical frequency at Γ, without any longitudinal shift, was typically 1.3% from the measured one (91 crystals) and the entropy at 298 K 1.2% (62), with nine in ten within about 6 and 4%, but one soft polar mode was 30% too low."}, "notes": ["The force constants are from frozen waves at 4 distinct wavevectors, on a superlattice that is at least 12 Å across.", "The LO–TO splitting is from Born charges and ε∞ found by perturbation theory with r²SCAN.", "The optical frequencies at Γ are without the shift of the longitudinal modes.", "The sums over the modes are given whether or not the crystal survives to each temperature, and leave out anharmonicity and thermal expansion.", "An instability between the calculated wavevectors could be missed, as could a weak one to a uniform strain.", "The Debye temperature is that of a Debye spectrum with the same mean frequency, and can lie far from the usual one, which rests on the sound waves.", "The dispersion's lines are in the reciprocal axes of the conventional cell, and run from Γ up to the wave that doubles the primitive cell. A point with * is interpolated, which is least sure for the lowest branches, and can make a real mode imaginary. At ζ = 0 the longitudinal modes have their shift for that direction.", "The remaining notes are on the crystal's structure and ground state.", "The gap in r²SCAN is typically 20 to 30% too narrow, by our tests."], "structure": {"cell": {"a": 7.452, "c": 6.468}, "sites": [["Ba", "2d", "1/3", "2/3", 0.1065], ["Sr", "1a", 0, 0, 0], ["Si", "6g", 0.172, 0.4029, 0.6171], ["O", "6g", 0.0203, 0.324, 0.412], ["O", "6g", 0.0579, 0.3436, 0.8343], ["N", "2d", "1/3", "2/3", 0.5844]], "relaxed_in": "r²SCAN", "starting_structure": "a calculated one from the Open Quantum Materials Database"}, "values": {"has_imaginary_modes": false, "highest_frequency_cm-1": 1139, "optical_frequencies_at_gamma_cm-1": [87, 87, 88, 88, 92, 94, 128, 128, 140, 153, 153, 167, 176, 176, 177, 209, 209, 209, 215, 255, 269, 269, 277, 277, 299, 326, 326, 332, 360, 360, 381, 381, 408, 428, 428, 437, 470, 470, 482, 482, 502, 510, 562, 608, 670, 670, 720, 720, 741, 753, 918, 918, 946, 946, 960, 992, 992, 1007, 1009, 1009, 1030, 1030, 1048, 1048, 1061, 1067], "highest_longitudinal_frequency_at_gamma_cm-1": 1139, "frequencies_at_zone_boundary_cm-1": {"A": [59, 59, 75, 80, 80, 90, 90, 98, 112, 112, 125, 133, 147, 147, 156, 162, 177, 177, 205, 205, 211, 211, 260, 260, 280, 280, 287, 317, 328, 334, 334, 362, 362, 386, 386, 394, 427, 427, 433, 469, 469, 481, 481, 507, 524, 569, 606, 667, 667, 719, 719, 740, 768, 918, 918, 946, 946, 960, 995, 995, 1010, 1010, 1028, 1028, 1036, 1049, 1049, 1062, 1138], "M": [60, 67, 72, 75, 83, 91, 94, 103, 112, 123, 133, 140, 152, 166, 171, 189, 191, 208, 222, 229, 231, 248, 252, 260, 272, 284, 291, 295, 298, 306, 311, 326, 339, 383, 384, 403, 424, 436, 442, 461, 462, 494, 511, 527, 530, 585, 593, 648, 659, 719, 720, 752, 773, 917, 942, 952, 960, 967, 978, 1000, 1009, 1025, 1033, 1035, 1035, 1047, 1055, 1073, 1078], "L": [66, 67, 72, 77, 78, 98, 100, 105, 106, 121, 122, 139, 146, 165, 171, 194, 196, 207, 219, 220, 233, 238, 252, 259, 266, 283, 286, 290, 297, 309, 318, 332, 346, 381, 394, 402, 418, 438, 442, 459, 461, 491, 514, 527, 528, 579, 587, 646, 653, 719, 721, 754, 777, 917, 940, 952, 966, 968, 980, 987, 1004, 1015, 1016, 1021, 1046, 1064, 1066, 1070, 1089]}, "dispersion_cm-1": {"(ζ, 0, 0)": {"ζ = 0": [0, 0, 0, 87, 88, 88, 92, 94, 109, 128, 140, 140, 153, 153, 167, 176, 176, 177, 209, 209, 212, 215, 255, 269, 274, 277, 277, 299, 326, 326, 332, 360, 367, 381, 408, 412, 428, 428, 437, 470, 470, 482, 502, 510, 518, 562, 608, 670, 671, 720, 720, 741, 753, 918, 946, 946, 961, 984, 992, 992, 1007, 1009, 1025, 1030, 1048, 1048, 1061, 1067, 1075], "ζ = 1/4*": [39, 45, 70, 82, 83, 90, 94, 96, 117, 124, 130, 140, 150, 165, 174, 175, 181, 188, 207, 215, 227, 234, 258, 270, 272, 273, 282, 297, 314, 320, 325, 342, 353, 382, 401, 406, 422, 433, 440, 458, 466, 492, 509, 518, 528, 567, 607, 657, 662, 720, 729, 740, 764, 918, 944, 949, 963, 970, 983, 996, 1010, 1021, 1026, 1031, 1046, 1051, 1052, 1069, 1078], "ζ = 1/2": [60, 67, 72, 75, 83, 91, 94, 103, 112, 123, 133, 140, 152, 166, 171, 189, 191, 208, 222, 229, 231, 248, 252, 260, 272, 284, 291, 295, 298, 306, 311, 326, 339, 383, 384, 403, 424, 436, 442, 461, 462, 494, 511, 527, 530, 585, 593, 648, 659, 719, 720, 752, 773, 917, 942, 952, 960, 967, 978, 1000, 1009, 1025, 1033, 1035, 1035, 1047, 1055, 1073, 1078]}, "(ζ, ζ, 0)": {"ζ = 0": [0, 0, 0, 87, 88, 88, 92, 94, 109, 128, 140, 140, 153, 153, 167, 176, 176, 177, 209, 209, 212, 215, 255, 269, 274, 277, 277, 299, 326, 326, 332, 360, 367, 381, 408, 412, 428, 428, 437, 470, 470, 482, 502, 510, 518, 562, 608, 670, 671, 720, 720, 741, 753, 918, 946, 946, 961, 984, 992, 992, 1007, 1009, 1025, 1030, 1048, 1048, 1061, 1067, 1075], "ζ = 1/3*": [64, 67, 67, 84, 85, 85, 99, 116, 116, 120, 138, 138, 159, 159, 173, 191, 196, 196, 226, 226, 233, 256, 256, 256, 275, 275, 285, 300, 303, 303, 315, 327, 327, 393, 393, 400, 408, 408, 436, 475, 475, 498, 516, 516, 534, 594, 594, 625, 687, 687, 744, 744, 775, 919, 946, 946, 954, 969, 989, 989, 1020, 1026, 1026, 1032, 1042, 1042, 1054, 1075, 1075], "ζ = 1/2": [60, 67, 72, 75, 83, 91, 94, 103, 112, 123, 133, 140, 152, 166, 171, 189, 191, 208, 222, 229, 231, 248, 252, 260, 272, 284, 291, 295, 298, 306, 311, 326, 339, 383, 384, 403, 424, 436, 442, 461, 462, 494, 511, 527, 530, 585, 593, 648, 659, 719, 720, 752, 773, 917, 942, 952, 960, 967, 978, 1000, 1009, 1025, 1033, 1035, 1035, 1047, 1055, 1073, 1078]}, "(0, 0, ζ)": {"ζ = 0": [0, 0, 0, 87, 87, 88, 88, 92, 94, 128, 128, 153, 153, 163, 176, 176, 177, 199, 209, 209, 209, 215, 255, 269, 269, 277, 277, 305, 326, 326, 332, 360, 360, 381, 381, 408, 428, 428, 439, 470, 470, 482, 482, 502, 518, 562, 609, 670, 670, 720, 720, 741, 769, 918, 918, 946, 946, 961, 992, 992, 1009, 1009, 1030, 1030, 1038, 1048, 1048, 1061, 1139], "ζ = 1/4*": [40, 40, 67, 83, 83, 85, 89, 89, 98, 121, 121, 151, 151, 157, 161, 176, 176, 185, 203, 207, 207, 222, 267, 267, 270, 277, 277, 309, 330, 330, 333, 362, 362, 383, 383, 401, 428, 428, 436, 470, 470, 481, 481, 505, 521, 565, 607, 669, 669, 719, 719, 740, 768, 918, 918, 946, 946, 960, 993, 993, 1010, 1010, 1029, 1029, 1037, 1048, 1048, 1061, 1138], "ζ = 1/2": [59, 59, 75, 80, 80, 90, 90, 98, 112, 112, 125, 133, 147, 147, 156, 162, 177, 177, 205, 205, 211, 211, 260, 260, 280, 280, 287, 317, 328, 334, 334, 362, 362, 386, 386, 394, 427, 427, 433, 469, 469, 481, 481, 507, 524, 569, 606, 667, 667, 719, 719, 740, 768, 918, 918, 946, 946, 960, 995, 995, 1010, 1010, 1028, 1028, 1036, 1049, 1049, 1062, 1138]}}, "density_of_states": {"bin_width_cm-1": 100, "percent_of_modes": [10, 15, 15, 10, 10, 6, 4, 6, 0, 10, 13, 0]}, "mean_frequency_cm-1": 483, "mean_frequency_by_element_cm-1": {"Ba": 88, "Sr": 118, "Si": 584, "O": 493, "N": 705}, "debye_temperature_of_the_mean_frequency_K": 927, "widest_gap_cm-1": 139, "branch_groups": [{"branches": 33, "range_cm-1": [0, 367], "kinetic_energy_percent": {"O": 53, "Ba": 18, "Si": 16}}, {"branches": 12, "range_cm-1": [380, 534], "kinetic_energy_percent": {"O": 60, "Si": 30}}, {"branches": 8, "range_cm-1": [562, 778], "kinetic_energy_percent": {"Si": 57, "O": 37}}, {"branches": 16, "range_cm-1": [917, 1139], "kinetic_energy_percent": {"O": 52, "Si": 28, "N": 20}}], "zero_point_energy_meV_per_atom": 89.9, "vibrational_free_energy_meV_per_atom": {"50 K": 90, "100 K": 88, "200 K": 80, "298 K": 65, "600 K": -12, "1000 K": -165}, "vibrational_entropy_J_per_K_mol_atoms": {"50 K": 1.4, "100 K": 4.8, "200 K": 11.6, "298 K": 17.3, "600 K": 30.7, "1000 K": 42.3}, "isochoric_heat_capacity_J_per_K_mol_atoms": {"50 K": 3.0, "100 K": 7.0, "200 K": 12.7, "298 K": 16.3, "600 K": 21.6, "1000 K": 23.6}, "isochoric_specific_heat_at_298_K_J_per_g_K": 0.499, "mean_on_site_force_constant_N_per_m": {"Ba": 76, "Sr": 86, "Si": 726, "O": 324, "N": 493}, "rms_displacement_along_one_axis_at_298_K_Å": {"Ba": 0.094, "Sr": 0.093, "Si": 0.068, "O": 0.09, "N": 0.081}, "rms_displacement_along_one_axis_at_0_K_Å": {"Ba": 0.039, "Sr": 0.043, "Si": 0.041, "O": 0.058, "N": 0.052}, "rms_displacement_by_axis_at_298_K_Å": {"Ba": {"c": 0.083, "perpendicular to c": 0.1}, "Sr": {"c": 0.104, "perpendicular to c": 0.087}, "Si": {"c": 0.073, "perpendicular to c": 0.065}, "O": {"c": 0.085, "perpendicular to c": 0.093}, "N": {"c": 0.105, "perpendicular to c": 0.065}}}, "ground_state": {"method": "r²SCAN", "program": "dft", "energy_above_hull_meV_per_atom": 0, "magnetic_order": "none"}, "notes_on_the_results": {"notes": ["The zone's boundary is listed only where a wave doubles the cell. The softest mode there has 86% of its kinetic energy on Ba, and moves the atoms mostly perpendicular to c. Ba moves furthest."]}, "run_times": {"this_property": ["r²SCAN single point (23 atoms, 48 k-points): 15 s on 4 vCPUs (AMD EPYC).", "r²SCAN single point, 109 runs: from 6 s (23 atoms, 48 k-points) to 22 s (46 atoms, 24 k-points) on 16 vCPUs (AMD EPYC), summing to 28 min.", "r²SCAN DFPT permittivity and Born charges with their ground state (23 atoms, 36 k-points, further k-points of its own for the field's response): 12 s on 16 vCPUs (AMD EPYC).", "phonopy, phonon spectrum and thermal properties from given force constants (23 atoms): 10 s on 4 vCPUs (AMD EPYC).", "phonopy, phonon density of states from given force constants (23 atoms): 5 s on 4 vCPUs (AMD EPYC).", "phonopy, phonon dispersion from given force constants (23 atoms): 2 s on 4 vCPUs (AMD EPYC).", "Together these used 7.6 vCPU-hours."]}}